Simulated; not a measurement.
{"formula": "BaSrAg", "space_group": "I4mm", "property": "orbital make-up of the electronic states", "method": {"name": "r²SCAN, with Löwdin's projections of the states", "program": "our DFT code", "known_error": "In our tests on 61 crystals, our DFT code and VASP agreed within 0.05 eV on a centre and 1 point on a share nine times in ten, but another choice of orbitals often changes a share by 10 to 60% of itself, and typically moves a centre by 0.1 eV, or by 0.3 for an early metal's d and 0.7 for a metal's p."}, "notes": ["Our DFT code projects the states on free atoms' orbitals, made orthogonal by Löwdin's method, and our own script averages over energy, so counts and shares are approximate.", "A shell's centre is the mean energy of the middle 80% of its filled states, over all its element's atoms, and its marks are the means around their 10% and 90% points. Its count includes its share of the bonds, so a formally empty shell has one too.", "Energies are from the Fermi level, and states are counted down to −12 eV, or −17 for Ba 5p. A shell may have gaps between its marks, so its centre is a mean and needn't be a level. Weight in a distant band can pull a mark far out, and the centre too.", "Densities of states are of both spins, and are converged to about 5%, except beside narrow peaks and in dips. Those at the Fermi level are averaged over about 0.1 eV, so beside a steep edge they take in its tail.", "The rest of the states lies in shells that aren't named, such as most elements' outer s, or in no orbital, as between the atoms. Most metals' empty p shells aren't projected on, so their neighbours' counts and shares take in part of that weight.", "The empty d shells of Ba and Sr are projected on for the shares, and not for the counts.", "The d shells of Ba and Sr are wide enough to take in part of the neighbours' states, so their weight at the Fermi level can be too high.", "These states are calculated without spin–orbit coupling, which would split Ba 5p."], "caution": "The crystal's structure or ground state is in some doubt; see the notes after the results.", "values": {"filled_shells": {"Ba 5p": {"electrons_per_atom": 6.0, "centre_eV": -14.5, "lower_mark_eV": -14.8, "upper_mark_eV": -14.3}, "Ag 4d": {"electrons_per_atom": 9.9, "centre_eV": -4.85, "lower_mark_eV": -5.0, "upper_mark_eV": -4.7}}, "states_at_the_fermi_level_per_eV_per_atom": 0.81, "mean_states_per_eV_per_atom_in_ranges_from_the_fermi_level": {"−1.5 to 0 eV": 0.61, "−0.3 to 0 eV": 0.95, "0 to 0.3 eV": 0.9, "0 to 1.5 eV": 1.09}, "shares_at_the_fermi_level_percent": {"Ba 5d": 41, "Sr 4d": 31, "Ag 4d": 1, "the rest": 26}, "states_at_the_fermi_level_per_eV_per_atom_of_its_element": {"Ba 5d": 1.01, "Sr 4d": 0.76, "Ag 4d": 0.03}}, "structure": {"cell": {"a": 4.056, "c": 14.872}, "sites": [["Ba", "2a", 0, 0, 0], ["Sr", "2a", 0, 0, 0.2581], ["Ag", "2a", 0, 0, 0.6378]], "relaxed_in": "r²SCAN", "starting_structure": "a calculated one from the Alexandria database"}, "ground_state": {"method": "r²SCAN", "program": "our DFT code", "energy_above_hull_meV_per_atom": 32, "magnetic_order": "ferromagnetic", "kind_of_order_is_decided_in_this_method": false}, "notes_on_the_results": {"notes": ["Within 1.5 eV of the Fermi level the density of states, per eV and atom and averaged over about 0.1 eV, is highest (1.57) at +1.05 eV. Within 1.5 eV of the Fermi level it is lowest (0.17) at the lower end of that range.", "The remaining notes are on the crystal's structure and ground state.", "The magnetic order is undecided, since no order with opposed spins was tried. DFT often gives a metal weak moments that the real one lacks, so this one's may not be real."]}, "run_times": {"this_property": ["Our DFT code, r²SCAN single point with density of states, 2 runs (3 atoms, 9×9×9 k-mesh, 17×17×17 k-mesh for the density of states, spin-polarised): 61 to 65 s each on 16 vCPUs (Intel Xeon).", "Of these, the runs added for the analysis of the shells (methods run: r²SCAN) used 16 vCPU-minutes.", "Of these, the runs added for the analysis of the Fermi level (methods run: r²SCAN) used 17 vCPU-minutes.", "A calculation may also rest on runs that weren't added for it."]}}